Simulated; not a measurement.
{"formula": "Rb2LaYS4", "space_group": "P2/m", "property": "Bader charges", "method": {"name": "r²SCAN+rVV10, with Bader's analysis of the density", "program": "our DFT code", "known_error": "In our tests on over 100 crystals, our DFT code's and VASP's mean charges of an element differed by 0.01 e in the median, and by about 0.3 e at most, in perchlorates, where our DFT code's match a calculation with all the electrons."}, "notes": ["A Bader charge is not an oxidation state: in a salt it's usually smaller, and in an alloy it also counts how the atoms share the space.", "Our own script averages the atoms' charges, and gives any maximum of the density on a bond between two like atoms of a non-metal or metalloid to those atoms.", "The remaining notes are on the crystal's structure and ground state.", "The gap in r²SCAN+rVV10 is typically 20 to 30% too narrow, by our tests."], "structure": {"cell": {"a": 7.231, "b": 4.17, "c": 7.98, "beta": 107.51}, "sites": [["Rb", "1a", 0, 0, 0], ["Rb", "1e", 0.5, 0.5, 0], ["La", "1f", 0, 0.5, 0.5], ["Y", "1g", 0.5, 0, 0.5], ["S", "2m", 0.2449, 0, 0.6993], ["S", "2n", 0.2788, 0.5, 0.3047]], "relaxed_in": "r²SCAN+rVV10", "starting_structure": "a calculated one from the Alexandria database"}, "values": {"mean_charges_e": {"Rb": 0.8, "La": 1.92, "Y": 2.05, "S": -1.39}, "mean_basin_volumes_Å3": {"Rb": 27.9, "La": 21.1, "Y": 15.0, "S": 34.4}}, "ground_state": {"method": "r²SCAN+rVV10", "program": "our DFT code", "energy_above_hull_meV_per_atom": 11, "magnetic_order": "none"}, "run_times": {"this_property": ["Our DFT code, r²SCAN+rVV10 single point with Bader charges (8 atoms, 168 k-points): 28 s on 4 vCPUs (Intel Xeon)."]}}